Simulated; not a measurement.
{"formula": "Sn2P2Se6", "space_group": "P2_1/c", "property": "relaxed structure and ground state", "method": {"name": "OFR2", "program": "VASP 6.6.1", "in_general": "The crystal is relaxed with density functional theory in VASP, a plane-wave PAW code, using OFR2, a meta-GGA functional that takes the density's Laplacian in place of the orbitals' kinetic energy, with spin. DFT starts from a learned potential's guess (PET-MAD or PET-OMat) where that lies near the starting structure, and from the starting structure too where the guess goes far. A few collinear magnetic orders are tried wherever a moment survives, and the relaxation keeps the starting symmetry unless such an order lowers it. All this is at 0 K, for perfectly ordered crystals, without zero-point energy, spin–orbit coupling, a Hubbard U or long-range dispersion forces. VASP gives the energies, forces and stresses, and our own optimiser moves the atoms and the cell, with the stress corrected for the finite cutoff. In our tests 14 of 17 magnets with up to four atoms gave a result, for 4 to 38 core-hours each, and most larger ones hadn't after three hours on 16 CPUs. Its stress missed its energy's slope by enough to move the volumes of elemental H, Mn and Fe by 4 to 5%, and its forces on Zr were noisy by up to 0.08 eV/Å. Two elements that it doesn't take here converged in it to energies that seem too low by over 0.1 eV per atom, and a compound could do the same.", "caveats": ["In our tests this functional took one or more elements, which it isn't run on, to energies that seem too low by over 0.1 eV per atom. A compound could do the same."]}, "notes": ["Its formula, as written here, counts as 2 formula units."], "values": {"volume_Å3_per_atom": 25.31, "density_g_per_cm3": 5.07, "formation_energy_eV_per_atom": -0.248, "band_gap_eV": 1.18, "least_direct_gap_eV": 1.29, "magnetic_order": "none"}, "structure": {"cell": {"a": 6.807, "b": 7.65, "c": 11.811, "beta": 124.6}, "sites": [["Sn", "4e", 0.2431, 0.1243, 0.2852], ["P", "4e", 0.1253, 0.6059, 0.0681], ["Se", "4e", 0.1032, 0.1871, 0.9397], ["Se", "4e", 0.2931, 0.6989, 0.9633], ["Se", "4e", 0.3854, 0.0108, 0.7695]], "relaxed_in": "OFR2", "starting_structure": "a measured one from the Crystallography Open Database", "before_relaxation": {"space_group": "P2_1/c", "cell": {"a": 6.81, "b": 7.679, "c": 11.706, "beta": 124.47}, "sites": [["Sn", "4e", 0.2158, 0.1251, 0.254], ["P", "4e", 0.1249, 0.6062, 0.0649], ["Se", "4e", 0.1083, 0.1916, 0.944], ["Se", "4e", 0.2862, 0.6979, 0.9585], ["Se", "4e", 0.3787, 0.0075, 0.7693]]}}, "measured": ["Measured at an unlisted temperature: a = 6.810 Å, b = 7.679 Å, c = 11.706 Å and β = 124.47° (Soviet Physics, Crystallography 33, 761, 1988; COD 1540830). The relaxed volume is 0.3% larger. In the measured cell, the relaxed fractional coordinates put the farthest atom 0.30 Å from its measured place."], "notes_on_the_results": {"notes": ["Relaxed Sn₂P₂Se₆ (its formula unit is taken as SnPSe₃): space group P2_1/c, 20 atoms in the primitive cell, 25.31 Å³ per atom, 5.07 g/cm³", "Neighbours: Sn has 7 Se at 2.88 to 3.41 Å [1 more Se at 3.66 Å]. P has 3 Se (2 at 2.19 and 1 at 2.22 Å) and 1 P at 2.24 Å. Se1 has 1 P at 2.19 Å and 2 Sn at 2.88 and 3.34 Å. Se2 has 1 P at 2.22 Å and 3 Sn (1 at 2.91, 1 at 3.14 and 1 at 3.41 Å). Se3 has 1 P at 2.19 Å and 2 Sn at 2.99 and 3.12 Å. The shortest Sn–P distance is 3.61 Å.", "DFT ends in this structure both from the starting structure and from a learned potential's guess.", "Formation energy: −0.248 eV per atom, from grey Sn (space group Fd-3m), black P (space group Cmce; measured enthalpies usually start from red P or else from white P, which lies higher) and trigonal Se (space group P3_121).", "Magnetism: no moments survive from a start with parallel spins.", "Band gap (OFR2): 1.18 eV, indirect, from a point near k = (0.02, 0.3, −0.03) to a point near k = (0.41, 0, −0.71). The least direct gap is 1.29 eV, at a point near k = (0.41, 0, −0.69). Here k is in the reciprocal axes of the conventional cell."]}, "run_times": {"this_calculation": ["VASP, OFR2 single point, 3 runs (20 atoms): from 2.4 min (12 k-points, spin-polarised, light settings) to 3.1 min (48 k-points) on 16 vCPUs, summing to 8.7 min.", "The learned potential PET-OMat, finite-difference Hessian to precondition DFT's relaxation, 2 runs (20 atoms): 11 s each on 4 vCPUs (AMD EPYC).", "VASP, OFR2 relaxation, 2 runs (20 atoms): 10 min (8 k-points, 9 steps) and 22 min (12 k-points, 18 steps) on 16 vCPUs (Intel Xeon).", "VASP, OFR2 single point with band energies (20 atoms, 24 k-points, bands at 188 k-points): 16 min on 16 vCPUs (AMD EPYC).", "Together these used 15 vCPU-hours."]}}